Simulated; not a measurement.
{"formula": "La2MgAu4Al3", "space_group": "P-4m2", "property": "electric field gradients and quadrupole couplings", "method": {"name": "r²SCAN", "program": "dft", "known_error": "These runs use's own PAW data, which differ from the ground state's."}, "notes": ["The gradients are for atoms at rest. Vzz is the tensor's principal value of largest size. A coupling is the size of eQVzz/h, for the isotope's tabulated quadrupole moment Q (Stone, IAEA, INDC(NDS)-0833, 2021). A site's number counts its element's sites in the structure's order.", "Spin–orbit coupling is left out, which can move the gradients at and beside Au. In our tests it moved some heavy elements' by next to nothing, and Bi's in Bi₂Se₃ by over half.", "At La, Mg, Al1 and Al2, a coarser mesh of k-points may change the gradient by up to a quarter, or by 0.04 × 10²¹ V/m² where it is small."], "caution": "Some of these results are doubtful; see the notes after them.", "values": {"sites": {"La": {"Vzz_1e21_V_per_m2": 6.56, "asymmetry": 0.14, "isotope": "139La", "quadrupole_coupling_size_MHz": 32.7, "highest_NQR_line_MHz": 6.99}, "Mg": {"Vzz_1e21_V_per_m2": 0.63, "asymmetry": 0.0, "isotope": "25Mg", "quadrupole_coupling_size_MHz": 3.04, "highest_NQR_line_MHz": 0.911}, "Au1": {"Vzz_1e21_V_per_m2": -10.2, "asymmetry": 0.0, "Vzz_axis": "along c", "isotope": "197Au", "quadrupole_coupling_size_MHz": 135, "highest_NQR_line_MHz": 67.3}, "Au2": {"Vzz_1e21_V_per_m2": -9.89, "asymmetry": 0.0, "Vzz_axis": "along c", "isotope": "197Au", "quadrupole_coupling_size_MHz": 131, "highest_NQR_line_MHz": 65.4}, "Au3": {"Vzz_1e21_V_per_m2": 15.6, "asymmetry": 0.98, "isotope": "197Au", "quadrupole_coupling_size_MHz": 206, "highest_NQR_line_MHz": 118}, "Al1": {"Vzz_1e21_V_per_m2": 0.39, "asymmetry": 0.0, "isotope": "27Al", "quadrupole_coupling_size_MHz": 1.38, "highest_NQR_line_MHz": 0.414}, "Al2": {"Vzz_1e21_V_per_m2": 0.14, "asymmetry": 0.55, "isotope": "27Al", "quadrupole_coupling_size_MHz": 0.495, "highest_NQR_line_MHz": 0.141}}}, "structure": {"cell": {"a": 4.51, "c": 10.494}, "sites": [["La", "2g", 0, 0.5, 0.2574], ["Mg", "1a", 0, 0, 0], ["Au", "1c", 0.5, 0.5, 0.5], ["Au", "1d", 0, 0, 0.5], ["Au", "2g", 0, 0.5, 0.8652], ["Al", "1b", 0.5, 0.5, 0], ["Al", "2g", 0, 0.5, 0.6255]], "relaxed_in": "r²SCAN", "starting_structure": "a calculated one from the Alexandria database"}, "ground_state": {"method": "r²SCAN", "program": "dft", "energy_above_hull_meV_per_atom": 16, "magnetic_order": "none"}, "notes_on_the_results": {"notes": ["By Löwdin's projections in the DFT code, Au1's d orbitals hold 9.59 electrons, and dxy + dx²−y² − (dxz + dyz)/2 − dz² is +0.02, with z along the axis of Vzz; Au2's d orbitals hold 9.59 electrons, and dxy + dx²−y² − (dxz + dyz)/2 − dz² is +0.02, with z along the axis of Vzz; Au3's d orbitals hold 9.62 electrons, and dxy + dx²−y² − (dxz + dyz)/2 − dz² is −0.05, with z along the axis of Vzz. These counts move charge from anions to cations, so they compare only between sites with like neighbours, and to about 0.03 electron. A positive imbalance makes Vzz more positive, but uneven p orbitals, which aren't counted, often outweigh it.", "The gradient at Au1, Au2 and Au3 is less sure than the known error says. Those of linear gold(I) were 11 to 38% too small, and those of square-planar gold(III) up to 1.9 mm/s off, most of all where the measured one is near zero.", "Where the asymmetry is near 1, Vzz's sign and axis say little."]}, "run_times": {"this_property": ["r²SCAN single point with electric field gradients (10 atoms, 1,960 k-points): 77 s on 4 vCPUs (Intel Xeon).", "r²SCAN single point with electric field gradients on a coarser k-mesh as a check (10 atoms, 864 k-points): 87 s on 4 vCPUs (Intel Xeon).", "r²SCAN single point (10 atoms, 432 k-points): 35 s on 4 vCPUs (AMD EPYC).", "Together these used 13 vCPU-minutes."]}}